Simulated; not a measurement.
{"formula": "C10H11F4N3O6", "space_group": "C2", "property": "relaxed structure and formation energy", "method": {"name": "r²SCAN+rVV10", "program": "dft", "known_error": "On molecular and organic crystals with hydrogen in our tests, none with a Hubbard U, it put 14 formation energies 0.1 eV per atom below their measured enthalpies, and made volumes 5% too small, on average. Its competing phases and elements may have used any of our builds. Put on one zero, their energies agreed within 0.13 meV per atom in nine of ten, but about one magnetic run in fifty ended in another state."}, "notes": ["The hull is built from a list of measured and predicted phases of these elements, in the same method. Most of those were relaxed by a learned potential and then loosely by DFT, which in a few left the potential's cell as it was.", "The formation energy leaves out zero-point energy, which matters with so much hydrogen, and in our tests those of compounds rich in N–H bonds lay 0.06 to 0.19 eV per atom below their measured enthalpies.", "The cohesive energy is relative to free atoms, and not to free molecules.", "An organic compound can lie far above the hull and still keep, since its bonds change only over high barriers.", "The groups are judged by their atoms' distances, and leave out bonds to metals.", "A label such as C1 counts that element's sites, in the structure's order.", "The formation energy is relative to graphite, H₂ molecules, O₂ molecules, N₂ molecules and F₂ molecules.", "Our list of phases has no other structure of this formula, so none was compared.", "In a crystal of molecules, the gap in r²SCAN+rVV10 was typically 35 to 45% narrower than by G₀W₀ in our tests."], "values": {"formation_energy_eV_per_atom": -0.738, "energy_above_hull_meV_per_atom": 208, "cohesive_energy_eV_per_atom": 4.79, "band_gap_eV": 4.73, "gap_is_direct": false, "least_direct_gap_eV": 4.8, "density_g_per_cm3": 1.86, "volume_Å3_per_atom": 9.09, "magnetic_order": "none", "covalent_groups_of_non_metals_per_formula_unit": {"C4F4O4": 1, "C6H11N3O2": 1}, "dimensions_of_bonding": 0, "is_polar": true, "nearest_neighbours_Å": {"H–N": 1.03, "H–O": 1.03, "C–H": 1.08, "C–O": 1.22, "C–F": 1.35, "C–C": 1.37}, "neighbours": {"C1 and C3": "2 F at 1.35 to 1.37 Å (107 to 108° apart) and 2 C at 1.55 to 1.56 Å", "C2, C5 and C9": "2 O at 1.22 to 1.31 Å (126 to 129° apart) and 1 C at 1.51 to 1.56 Å", "C4": "1 H at 1.08 Å, 1 C at 1.37 Å and 1 N at 1.38 Å (C–C–N 107°)", "C6": "2 C at 1.37 and 1.49 Å and 1 N at 1.38 Å", "C7": "1 H at 1.08 Å and 2 N at 1.33 Å (N–C–N 108°)", "C8": "2 H at 1.09 Å (108° apart) and 2 C at 1.49 and 1.53 Å (C–C–C 114°)", "C10": "1 H at 1.09 Å, 1 N at 1.49 Å and 2 C at 1.51 and 1.53 Å", "H1, H5, H8, H9 and H11": "1 C at 1.08 to 1.09 Å", "H2, H4 and H10": "1 N at 1.03 to 1.05 Å, facing 1 O at 1.60 to 1.73 Å (N–H···O 160 to 177°)", "H3": "1 O at 1.03 Å, facing 1 O at 1.49 Å (O–H···O 175°)", "H6 and H7": "1 N at 1.03 to 1.04 Å, facing 1 O at 1.87 to 1.99 Å (N–H···O 161 to 172°)", "O1, O2, O4, O5 and O6": "1 C at 1.22 to 1.26 Å", "O3": "1 H at 1.03 Å and 1 C at 1.31 Å", "N1 and N3": "1 H at 1.03 to 1.05 Å and 2 C at 1.33 to 1.38 Å (C–N–C 109 to 110°)", "N2": "3 H (1 at 1.03 and 2 at 1.04 Å) and 1 C at 1.49 Å", "F1, F2, F3 and F4": "1 C at 1.35 to 1.37 Å"}, "lowest_mixture_of_other_formulas": [{"formula": "NH4HF2", "space_group": "Pmna", "share_of_atoms": 0.471, "formation_energy_eV_per_atom": -1.183, "structure_is_from": "the Materials Project"}, {"formula": "CO2", "space_group": "Pa-3", "share_of_atoms": 0.221, "formation_energy_eV_per_atom": -1.384, "structure_is_from": "the Materials Project"}, {"formula": "C", "share_of_atoms": 0.191}, {"formula": "C3H3O3N3", "space_group": "C2/c", "share_of_atoms": 0.118, "formation_energy_eV_per_atom": -0.711, "structure_is_from": "the Materials Project"}], "energy_above_that_mixture_meV_per_atom": 208}, "structure": {"cell": {"a": 21.713, "b": 5.029, "c": 15.419, "beta": 132.78}, "sites": [["C", "4c", 0.0163, 0, 0.2142], ["C", "4c", 0.0287, 0.2034, 0.7691], ["C", "4c", 0.0994, 0.1122, 0.2567], ["C", "4c", 0.1084, 0.6606, 0.5934], ["C", "4c", 0.1536, 0.9025, 0.2599], ["C", "4c", 0.164, 0.8671, 0.6477], ["C", "4c", 0.1659, 0.6879, 0.5184], ["C", "4c", 0.1887, 0.0592, 0.74], ["C", "4c", 0.2181, 0.7039, 0.8799], ["C", "4c", 0.2508, 0.9485, 0.8656], ["H", "4c", 0.0691, 0.5827, 0.6066], ["H", "4c", 0.0719, 0.408, 0.4516], ["H", "4c", 0.1178, 0.5647, 0.8383], ["H", "4c", 0.1236, 0.3554, 0.0013], ["H", "4c", 0.1331, 0.1215, 0.723], ["H", "4c", 0.146, 0.5545, 0.109], ["H", "4c", 0.1639, 0.2221, 0.1295], ["H", "4c", 0.1793, 0.6576, 0.4634], ["H", "4c", 0.2165, 0.2352, 0.737], ["H", "4c", 0.2425, 0.0229, 0.6212], ["H", "4c", 0.2399, 0.602, 0.0765], ["O", "4c", 0.0054, 0.2145, 0.6702], ["O", "4c", 0.0834, 0.3431, 0.8585], ["O", "4c", 0.1392, 0.7304, 0.8261], ["O", "4c", 0.149, 0.9007, 0.1747], ["O", "4c", 0.196, 0.7573, 0.3493], ["O", "4c", 0.2379, 1.0106, 0.0643], ["N", "4c", 0.1111, 0.5528, 0.5138], ["N", "4c", 0.1651, 0.3909, 0.0921], ["N", "4c", 0.1991, 0.8769, 0.5995], ["F", "4c", 0.0326, 0.9304, 0.9009], ["F", "4c", 0.034, 0.7756, 0.2762], ["F", "4c", 0.0794, 0.3187, 0.1846], ["F", "4c", 0.1446, 0.2138, 0.3676]], "relaxed_in": "r²SCAN+rVV10", "before_relaxation": {"source": "a measured one from the Crystallography Open Database", "space_group": "C2", "cell": {"a": 21.886, "b": 5.141, "c": 15.562, "beta": 132.6}, "sites": [["C", "4c", 0.0183, 0, 0.214], ["C", "4c", 0.0257, 0.2011, 0.7685], ["C", "4c", 0.1009, 0.1014, 0.2557], ["C", "4c", 0.1102, 0.655, 0.5927], ["C", "4c", 0.1547, 0.8937, 0.2595], ["C", "4c", 0.1643, 0.8551, 0.6476], ["C", "4c", 0.1661, 0.6931, 0.5182], ["C", "4c", 0.1874, 0.0397, 0.7394], ["C", "4c", 0.2166, 0.6861, 0.8766], ["C", "4c", 0.2479, 0.9313, 0.8637], ["H", "4c", 0.0773, 0.5841, 0.6015], ["H", "4c", 0.0806, 0.4421, 0.462], ["H", "4c", 0.1192, 0.5628, 0.833], ["H", "4c", 0.13, 0.349, 0.0135], ["H", "4c", 0.1388, 0.092, 0.7232], ["H", "4c", 0.1502, 0.5154, 0.1071], ["H", "4c", 0.1683, 0.2407, 0.1292], ["H", "4c", 0.1765, 0.6889, 0.471], ["H", "4c", 0.208, 0.2001, 0.7341], ["H", "4c", 0.2352, 0.0048, 0.6176], ["H", "4c", 0.2461, 0.5562, 0.0915], ["O", "4c", 0.0007, 0.2133, 0.6701], ["O", "4c", 0.0815, 0.33, 0.8569], ["O", "4c", 0.1387, 0.7107, 0.8253], ["O", "4c", 0.1508, 0.8933, 0.1765], ["O", "4c", 0.1964, 0.7548, 0.3476], ["O", "4c", 0.2406, 0.9984, 0.0714], ["N", "4c", 0.1126, 0.5571, 0.5126], ["N", "4c", 0.1677, 0.3794, 0.0925], ["N", "4c", 0.1986, 0.8731, 0.5989], ["F", "4c", 0.0303, 0.933, 0.8996], ["F", "4c", 0.0341, 0.7792, 0.2728], ["F", "4c", 0.0822, 0.302, 0.1849], ["F", "4c", 0.1453, 0.203, 0.3641]]}}, "measured": ["Measured at 293 K: a = 21.886 Å, b = 5.141 Å, c = 15.562 Å and β = 132.60° (Akkurt et al., Acta Crystallographica E, 2004; COD 2203465). The relaxed volume is 4.1% smaller. In the measured cell, the relaxed fractional coordinates put every atom but H within 0.11 Å of its measured place, and every H within 0.27 Å. A measured place of H is often rough, above all where it was found with X-rays, which hardly see H and put it too near the atom that it is bonded to."], "notes_on_the_results": {"notes": ["DFT reaches this structure both by itself and after a learned potential has taken the relaxation's first steps. No distortion of lower symmetry was looked for, except any that an order of spins or orbitals brings, so the crystal may be unstable against one.", "The strongest bonds, judged by their lengths, form separate C₆H₁₁O₂N₃ and C₄O₄F₄ groups, and the shortest contact between those is H–O at 1.49 Å. Between atoms other than H it is O–O at 2.52 Å.", "No moments survive from a start with parallel spins.", "The band gap is indirect, from the zone-boundary point k = (0.5, 0.5, −0.5) to the zone-boundary point k = (1, 0, −0.5). The least direct gap lies at Γ. Here k is in the reciprocal axes of the conventional cell."]}, "run_times": {"relaxation_and_ground_state": ["The learned potential PET-MAD, first guess at the structure, which DFT may not use (68 atoms): 60 s on 4 vCPUs (AMD EPYC).", "r²SCAN+rVV10 single point, 2 runs (68 atoms, 24 k-points, spin-polarised): 23 to 29 s each on 16 vCPUs (AMD EPYC).", "r²SCAN+rVV10 relaxation, 3 runs (68 atoms): from 33 s (16 k-points, 13 steps) to 41 s (24 k-points, 12 steps) on 16 vCPUs (AMD EPYC), summing to 1.8 min.", "r²SCAN+rVV10 single point with band energies, 2 runs (68 atoms, 20 k-points): 20 s (bands at 25 k-points) and 27 s (bands at 36 k-points) on 16 vCPUs (AMD EPYC).", "Together these used 60 vCPU-minutes."]}}